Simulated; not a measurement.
{"property": "formation energy and charge levels of a defect in a 2D semiconductor or insulator", "host": "monolayer SnS (puckered)", "formula": "SnS", "defect": "Si on a site of S", "symbol": "Si_S", "series": ["Atoms on a site of S, in monolayer SnS, with what is put in changing", "Monolayers with Si on the site of an anion, with the host changing"], "method": "Plane-wave PAW DFT in our DFT code, on a free-standing monolayer that repeats only in its plane, with no symmetry and no vibrations. r²SCAN+rVV10 made 96 rough relaxations in a cell of 48 sites at one k-point, from different sites, remade bonds, random moves and net spins, and from the lowest neutral shapes among 120 relaxations in a learned potential. The search had no starts from the learned potential PET-MAD. In 3,051 other cases its starts gave a neutral form over 0.1 eV (4% of a typical gap) below the other first starts' in 1.0%, and such a form of another defect in 2.4%. That test covered only neutral states. r²SCAN+rVV10 relaxed the lowest few at each charge in the main cell of 100 sites at Γ, and HSE06, which has no dispersion here, relaxed the lowest few of those, and each charge's shape at the next. r²SCAN+rVV10 also tried HSE06's lowest. rev-vdW-DF2 relaxed only r²SCAN+rVV10's lowest, or failing that HSE06's. Each of these three functionals has its own lattice, which is held. Forces were brought under 0.025 eV/Å. The charges from −2 to +2 were tried. The screened hybrid is a single point on HSE06's structure. It is r²SCAN with a share of exact exchange that follows the sheet's calculated screening, from 10% at short range to 100% at long range. Spin–orbit coupling is only in the values that name it, which are single points with any moment along the normal. Each listed charge's lowest state in the main cell was tested by our DFT code's search for lower electronic states. A charged cell is corrected to a lone defect by our own form of the dielectric-slab correction (after Komsa and others, Phys. Rev. X 4, 031044), with r²SCAN+rVV10's static polarisabilities and the far atoms' potentials.", "lab_check_and_known_error": "This kind missed its lab check for levels, sites and ionisation energies, and passed it for the type of doping. The levels were measured by tunnelling in Mo and W dichalcogenides on substrates, while these sheets are free, and are themselves uncertain by 0.1 to 0.35 eV. With spin–orbit shifts added, HSE06's one-electron levels missed 21 measured depths by 0.30 eV on average (14% of the gap, against a mark of 10%), mostly by being shallower, and ordered 87% of clearly different pairs rightly. Its charge transition levels missed 12 by 0.29 eV (15%), the screened hybrid's by 0.27 (14%), and both ordered only 55% rightly. HSE06 had the measured type of doping in 24 of 26 cases, and the site, shape or spin in 10 of 14, some of them measured on thicker crystals, and two hosts' ionisation energies missed by 3% on average. Before doubtful measurements were set aside those were 25 of 29, 10 of 15 and, for three hosts, 6%. No formation energy was checked against a measurement. In r²SCAN+rVV10, and mostly in Mo and W dichalcogenides, a cell about twice as large moved formation energies and levels by 0.02 eV on average (under 1% of the mean energy or gap), though a shallow carrier's can move by 0.2. In that functional VASP repeated 49 formation energies to 0.02 eV on average (0.7% of their mean size), and 99 levels to under 0.01 eV (0.3% of the gap). In 59 cases from across this kind, a search with three times the starts found an HSE06 state that was over 0.1 eV lower (4% of a typical gap) at 10 of 195 charges, by up to 0.85 eV, though at none in a Mo or W dichalcogenide.", "definitions": "A defect counts as named while its guests stay near their sites and no other atom leaves its own by most of a bond. Other defects of the same atoms, such as swaps, weren't searched in full. Charge transition levels are thermodynamic, between the lowest shapes and spins found at each charge, and include the weakly screened energy of charging a sheet in vacuum. Of the band gaps, only the screened hybrid's and G₀W₀'s have that energy too, so a level just beyond another method's edge (a negative depth) can be inside a free sheet's gap. The screened hybrid's depths can be a few tenths of an eV too large, as its gap is mostly wider than G₀W₀'s and lacks spin–orbit coupling. A substrate or a dielectric would narrow the gap, and make donors and acceptors shallower. A carrier spreads over the cell if its mean weight on the outer half of the atoms is over 60% of that on all. A charge that is only such a carrier isn't counted, and a method that doesn't hold a charge has no value for its levels. A defect that is positive at mid-gap acts as a donor, and one that is negative as an acceptor, while a neutral one may still be a deep trap. There two charges are given where a level lies within 0.1 eV, and a neutral defect's spread carrier counts as given up. The screening length is 2π times the in-plane polarisability. One-electron levels are Kohn–Sham eigenvalues above that method's valence band, aligned by the far atoms with no charge correction. They're among the ten bands on either side of the last filled one, less those that spread over the cell. Without spin or spin–orbit coupling each holds two electrons. HSE06's solid reservoirs have r²SCAN+rVV10's cells, which are scaled to its own minimum unless they hold layers, chains or molecules. In a limit that is rich in one of the host's elements, the monolayer sets the other's, and no further compound is considered. A method in which the monolayer is unstable against its elements has no such limits. Heights count from the bent sheet, and nearest atoms are in Å from the defect's middle, with z along the normal. Moments are Hirshfeld's. A small v is a vacancy.", "notes": ["Si_S(+2) bends or strains the whole cell, so its energy depends on the cell's size.", "Si_S(+2) fits the model of its charge poorly, so its correction is less sure.", "Si_S(-2) fits the model of its charge poorly, so its correction is less sure.", "The charge +3 wasn't tried, and may be stable too."], "host_values": {"lattice_constants_Å": {"HSE06": [3.965, 4.439], "r²SCAN+rVV10": [3.959, 4.353], "rev-vdW-DF2": [4.053, 4.243]}, "bonds_in_HSE06_Å": {"Sn–S": [2.57, 2.66]}, "band_gap_eV": {"HSE06": 2.23, "screened hybrid": 3.08, "r²SCAN+rVV10": 1.87, "rev-vdW-DF2": 1.51, "r²SCAN+rVV10 with spin–orbit coupling": 1.79, "G₀W₀ from r²SCAN, on HSE06's structure": 3.07}, "valence_band_from_the_vacuum_eV": {"HSE06": -5.21, "screened hybrid": -5.67, "r²SCAN+rVV10": -4.95, "rev-vdW-DF2": -4.79, "r²SCAN+rVV10 with spin–orbit coupling": -4.96}, "static_screening_length_in_r²SCAN+rVV10_Å": 79.6, "carriers_trapped_by_the_perfect_sheet": {"about": "In the same cells and methods, the sheet with no defect was searched for a pair of holes or of electrons that traps itself, from joined atoms and broken bonds, and in HSE06 for a single carrier, from a few distortions. A positive depth means that they are lower trapped than in the band, and a negative one that the state is metastable. No barrier to trapping was calculated, and none of this was checked against a measurement.", "states": [{"carriers": "an electron", "structure_in_HSE06": "Of the host's atoms, these have drawn together: S–Sn from 3.37 to 2.67 Å. Of the host's atoms, these have drawn apart: S–Sn from 2.66 to 3.12 Å, S–Sn from 2.66 to 3.15 Å and S–Sn from 2.66 to 3.26 Å. The sheet bends by 0.3 Å across the cell. The largest moment is 0.31 μB, on Sn.", "transition": "(0/-1)", "below_the_conduction_band_eV": {"HSE06": -0.44, "screened hybrid": -0.01}}, {"carriers": "two electrons", "structure_in_HSE06": "Of the host's atoms, these have drawn together: S–Sn from 3.37 to 2.61 Å, S–Sn from 3.37 to 2.69 Å, S–Sn from 3.37 to 2.75 Å and Sn–Sn from 4.16 to 3.01 Å. Of the host's atoms, these have drawn apart: S–Sn from 2.66 to 3.18 Å, S–Sn from 2.66 to 3.24 Å and S–Sn from 2.66 to 3.52 Å. The sheet bends by 0.4 Å across the cell.", "transition": "(0/-2)", "below_the_conduction_band_eV": {"HSE06": -0.16, "screened hybrid": 0.28, "r²SCAN+rVV10": -0.3}}, {"carriers": "a hole", "structure_in_HSE06": "No bond is made or broken. The sheet bends by 0.2 Å across the cell. The largest moment is 0.32 μB, on Sn.", "transition": "(+1/0)", "above_the_valence_band_eV": {"HSE06": -0.15, "screened hybrid": 0.23}}, {"carriers": "two holes", "structure_in_HSE06": "Of the host's atoms, these have drawn together: S–Sn from 3.37 to 2.60 Å (×2). Of the host's atoms, these have drawn apart: S–Sn from 2.66 to 3.47 Å (×2). The sheet bends by 0.5 Å across the cell.", "transition": "(+2/0)", "above_the_valence_band_eV": {"HSE06": -0.08, "screened hybrid": 0.26, "r²SCAN+rVV10": -0.36}}]}, "formation_energy_eV_per_formula_unit": {"HSE06": -0.82, "r²SCAN+rVV10": -0.77, "rev-vdW-DF2": -0.83}}, "formation_energy_when_neutral_eV": {"from diamond-structure Si and α-S": {"HSE06": 3.02, "r²SCAN+rVV10": 3.16, "rev-vdW-DF2": 2.87}, "on the two limits": "They are lower bounds, since a guest's own compounds with the host's elements may form first, which can raise them by several eV.", "Sn-rich, with Si from diamond-structure Si": {"HSE06": 2.2, "r²SCAN+rVV10": 2.39, "rev-vdW-DF2": 2.04}, "S-rich, with Si from diamond-structure Si": {"HSE06": 3.02, "r²SCAN+rVV10": 3.16, "rev-vdW-DF2": 2.87}}, "charge_with_the_Fermi_level_at_mid_gap": {"HSE06": "0", "screened hybrid": "0", "r²SCAN+rVV10": "0", "rev-vdW-DF2": "0"}, "charges_stable_within_the_gap": {"HSE06": [2, 0, -1, -2], "screened hybrid": [2, 0, -1, -2]}, "charge_transition_levels": [{"transition": "(+2/+1)", "caution": "Some of these results are doubtful; see the notes after them.", "from_the_vacuum_eV": {"HSE06": -4.32, "screened hybrid": -4.45, "r²SCAN+rVV10": -4.41, "rev-vdW-DF2": -4.25, "r²SCAN+rVV10 with spin–orbit coupling": -4.42}, "above_the_valence_band_eV": {"HSE06": 0.9, "screened hybrid": 1.22, "r²SCAN+rVV10": 0.55, "rev-vdW-DF2": 0.55, "r²SCAN+rVV10 with spin–orbit coupling": 0.54}, "below_the_conduction_band_eV": {"HSE06": 1.34, "screened hybrid": 1.86, "r²SCAN+rVV10": 1.32, "rev-vdW-DF2": 0.96, "r²SCAN+rVV10 with spin–orbit coupling": 1.25}, "notes_on_the_results": {"caution": ["At the charge +2 the same atoms were 0.2 eV lower as another defect, in r²SCAN+rVV10's rough search, which isn't counted. In HSE06 the charge +1 is never the lowest (negative U)."]}}, {"transition": "(+1/0)", "from_the_vacuum_eV": {"HSE06": -4.56, "screened hybrid": -4.61, "r²SCAN+rVV10": -4.55, "rev-vdW-DF2": -4.53, "r²SCAN+rVV10 with spin–orbit coupling": -4.57}, "above_the_valence_band_eV": {"HSE06": 0.65, "screened hybrid": 1.06, "r²SCAN+rVV10": 0.4, "rev-vdW-DF2": 0.26, "r²SCAN+rVV10 with spin–orbit coupling": 0.4}, "below_the_conduction_band_eV": {"HSE06": 1.58, "screened hybrid": 2.02, "r²SCAN+rVV10": 1.47, "rev-vdW-DF2": 1.24, "r²SCAN+rVV10 with spin–orbit coupling": 1.39}, "notes_on_the_results": {"caution": ["In HSE06 the charge +1 is never the lowest (negative U)."]}}, {"transition": "(0/-1)", "from_the_vacuum_eV": {"HSE06": -3.73, "screened hybrid": -3.9, "r²SCAN+rVV10": -3.89, "rev-vdW-DF2": -3.71, "r²SCAN+rVV10 with spin–orbit coupling": -3.91}, "above_the_valence_band_eV": {"HSE06": 1.48, "screened hybrid": 1.77, "r²SCAN+rVV10": 1.06, "rev-vdW-DF2": 1.08, "r²SCAN+rVV10 with spin–orbit coupling": 1.05}, "below_the_conduction_band_eV": {"HSE06": 0.76, "screened hybrid": 1.31, "r²SCAN+rVV10": 0.81, "rev-vdW-DF2": 0.43, "r²SCAN+rVV10 with spin–orbit coupling": 0.73}}, {"transition": "(-1/-2)", "from_the_vacuum_eV": {"HSE06": -3.43, "screened hybrid": -3.48, "r²SCAN+rVV10": -3.44, "rev-vdW-DF2": -3.48, "r²SCAN+rVV10 with spin–orbit coupling": -3.46}, "above_the_valence_band_eV": {"HSE06": 1.78, "screened hybrid": 2.19, "r²SCAN+rVV10": 1.51, "rev-vdW-DF2": 1.31, "r²SCAN+rVV10 with spin–orbit coupling": 1.5}, "below_the_conduction_band_eV": {"HSE06": 0.45, "screened hybrid": 0.89, "r²SCAN+rVV10": 0.36, "rev-vdW-DF2": 0.19, "r²SCAN+rVV10 with spin–orbit coupling": 0.28}}, {"transition": "(+2/0)", "caution": "Some of these results are doubtful; see the notes after them.", "from_the_vacuum_eV": {"HSE06": -4.44, "screened hybrid": -4.53, "r²SCAN+rVV10": -4.48, "rev-vdW-DF2": -4.39, "r²SCAN+rVV10 with spin–orbit coupling": -4.49}, "above_the_valence_band_eV": {"HSE06": 0.77, "screened hybrid": 1.14, "r²SCAN+rVV10": 0.48, "rev-vdW-DF2": 0.41, "r²SCAN+rVV10 with spin–orbit coupling": 0.47}, "below_the_conduction_band_eV": {"HSE06": 1.46, "screened hybrid": 1.94, "r²SCAN+rVV10": 1.39, "rev-vdW-DF2": 1.1, "r²SCAN+rVV10 with spin–orbit coupling": 1.32}, "notes_on_the_results": {"caution": ["At the charge +2 the same atoms were 0.2 eV lower as another defect, in r²SCAN+rVV10's rough search, which isn't counted."]}}], "agreement_of_the_methods": "HSE06, r²SCAN+rVV10 and rev-vdW-DF2 agree on the sign of the formation energy from the elements, and span 0.29 eV, or 9% of the largest. HSE06, screened hybrid, r²SCAN+rVV10 and rev-vdW-DF2 agree on its charge at mid-gap. From the vacuum, the 4 functionals' (+2/+1) levels span 0.20 eV, or 9% of HSE06's gap. From the vacuum, the 4 functionals' (+1/0) levels span 0.08 eV, or 4% of HSE06's gap. From the vacuum, the 4 functionals' (0/-1) levels span 0.19 eV, or 9% of HSE06's gap. From the vacuum, the 4 functionals' (-1/-2) levels span 0.05 eV, or 2% of HSE06's gap. From the vacuum, the 4 functionals' (+2/0) levels span 0.14 eV, or 6% of HSE06's gap.", "states": [{"charge": 2, "method": "HSE06", "net_spin_μB": 0, "structure": "One Sn lies 0.93 Å outwards and 0.76 Å sideways from a site of Sn, with 2 S at 2.63 Å and 1 Si at 2.69 Å. One Si lies 0.86 Å inwards and 1.28 Å sideways from a site of Sn, with 2 S at 2.21 and 2.27 Å and 2 Sn at 2.70 Å. A site of S is empty, and around it Sn–Sn is 4.06 Å, against 3.96 Å in the perfect sheet. Those two sites are 2.57 Å apart. Of the host's atoms, these have drawn together: S–Sn from 3.37 to 2.63 Å, S–Sn from 3.37 to 2.66 Å and S–Sn from 3.37 to 2.76 Å. Of the host's atoms, these have drawn apart: S–Sn from 2.66 to 3.31 Å, S–Sn from 2.66 to 3.40 Å and S–Sn from 2.66 to 3.58 Å. The sheet bends by 0.2 Å across the cell.", "Bader_charges_e": ["Sn +0.82", "Si +0.71"], "one_electron_levels_in_the_gap_eV": {"HSE06": ["0.33: filled, 49% on Sn, 30% on S, 21% on Si"], "r²SCAN+rVV10 with spin–orbit coupling": ["0.26 (×2): filled"]}, "charge_correction_eV": 1.98, "nearest_atoms": ["Sn 0.01 -0.98 -2.47", "Si 0.26 0.98 -0.64", "S -1.60 2.12 -0.96", "S 1.81 2.54 -1.21", "S -2.07 -1.86 -1.13", "Sn 1.77 1.91 1.39", "S 2.00 -2.26 -1.30", "Sn -2.27 2.24 1.55", "Sn -2.02 -2.44 1.39", "Sn 1.90 -2.55 1.26", "Sn -0.11 4.41 -1.43", "S 3.76 0.22 0.88", "Sn -0.16 -4.77 -1.56", "Sn -4.06 -0.10 -1.45", "Sn 3.87 -0.34 -1.62"], "next_states_found": [{"higher_by_eV": {"HSE06": 0.05}, "net_spin_μB": 0, "structure": "One Sn lies 0.92 Å outwards and 1.06 Å sideways from a site of Sn, with 2 S at 2.59 and 2.70 Å and 1 Si at 2.64 Å. From it, that site's other neighbours are 1 S at 3.71 Å. One Si lies 0.97 Å inwards and 1.00 Å sideways from a site of Sn, with 2 S at 2.21 and 2.28 Å and 2 Sn at 2.64 and 2.72 Å. A site of S is empty, and around it Sn–Sn is 4.23 Å, against 3.96 Å in the perfect sheet. Those two sites are 2.57 Å apart. Of the host's atoms, these have drawn together: S–Sn from 3.37 to 2.70 Å. Of the host's atoms, these have drawn apart: S–Sn from 2.66 to 3.12 Å and S–Sn from 2.66 to 3.17 Å. The sheet bends by 0.2 Å across the cell."}, {"higher_by_eV": {"HSE06": 0.45}, "net_spin_μB": 0, "structure": "One Si lies 0.32 Å inwards and 0.49 Å sideways from a site of S, with 1 S at 2.24 Å and 3 Sn at 2.67, 2.69 and 2.74 Å. Of the host's atoms, these have drawn together: S–Sn from 3.37 to 2.53 Å, S–Sn from 3.37 to 2.77 Å and S–Sn from 3.37 to 2.80 Å. Of the host's atoms, these have drawn apart: S–Sn from 2.66 to 3.71 Å and S–Sn from 2.66 to 3.78 Å. The sheet bends by 0.4 Å across the cell."}]}, {"charge": 1, "method": "HSE06", "net_spin_μB": 1, "structure": "One Si lies 0.35 Å inwards and 0.43 Å sideways from a site of S, with 1 S at 2.25 Å and 3 Sn at 2.67, 2.71 and 2.73 Å. Of the host's atoms, these have drawn together: S–Sn from 3.37 to 2.79 Å. Of the host's atoms, these have drawn apart: S–Sn from 2.66 to 3.67 Å. The sheet bends by 0.3 Å across the cell.", "largest_moments_μB": ["Sn 0.34", "Si 0.23", "Sn 0.06"], "Bader_charges_e": ["Si +0.09"], "one_electron_levels_in_the_gap_eV": {"HSE06": ["0.04: up, filled, 46% on Sn, 35% on S, 19% on Si", "0.36: up, filled, 44% on Sn, 38% on S, 18% on Si", "0.10: down, filled, 46% on Sn, 35% on S, 19% on Si", "1.29: down, empty, 49% on Sn, 28% on S, 23% on Si"], "r²SCAN+rVV10 with spin–orbit coupling": ["0.01: filled", "0.05: filled", "0.28: filled", "0.87: empty"]}, "charge_correction_eV": 0.51, "nearest_atoms": ["Si 0.00 0.00 0.64", "S -1.21 1.51 -0.51", "Sn 2.26 1.46 1.09", "Sn -1.91 1.26 2.00", "Sn 0.36 -1.02 -1.85", "Sn -1.62 -2.99 1.28", "Sn 2.26 -3.00 1.17", "S -1.72 -2.55 -1.24", "S 2.33 2.10 -1.35", "S -3.78 -0.35 1.19", "S 4.20 -0.26 0.88", "S 2.35 -2.64 -1.35"], "next_states_found": [{"higher_by_eV": {"HSE06": 0.05}, "net_spin_μB": 1, "structure": "One Si lies 0.83 Å inwards and 0.79 Å sideways from a site of S, with 1 S at 2.23 Å and 2 Sn at 2.66 and 2.73 Å. From it, that site's other neighbours are 1 Sn at 3.81 Å. Of the host's atoms, these have drawn together: S–Sn from 3.37 to 2.68 Å and S–Sn from 3.37 to 2.69 Å. Of the host's atoms, these have drawn apart: S–Sn from 2.66 to 3.27 Å and S–Sn from 2.66 to 3.41 Å. The sheet bends by 0.2 Å across the cell."}]}, {"charge": 0, "method": "HSE06", "net_spin_μB": 0, "structure": "One Si lies 0.33 Å inwards and 0.26 Å sideways from a site of S, with 1 S at 2.31 Å and 3 Sn at 2.65, 2.67 and 2.72 Å. Of the host's atoms, these have drawn apart: S–Sn from 2.66 to 3.74 Å. The sheet bends by 0.3 Å across the cell.", "Bader_charges_e": ["Si -0.12"], "one_electron_levels_in_the_gap_eV": {"HSE06": ["0.24: filled, 50% on Sn, 30% on S, 20% on Si", "0.53: filled, 48% on Sn, 28% on S, 24% on Si"], "r²SCAN+rVV10 with spin–orbit coupling": ["0.14 (×2): filled", "0.43 (×2): filled"]}, "nearest_atoms": ["Si 0.00 0.00 0.70", "S -1.31 1.50 -0.47", "Sn 2.14 1.49 1.48", "Sn -1.99 1.14 2.01", "Sn 0.15 -0.95 -1.79", "Sn -1.77 -2.82 1.20", "Sn 2.09 -2.87 1.12", "S 2.22 2.13 -1.02", "S -1.94 -2.52 -1.33", "S 4.08 -0.32 0.93"], "next_states_found": [{"higher_by_eV": {"HSE06": 0.1}, "net_spin_μB": 0, "structure": "One Si lies 0.19 Å inwards and 0.66 Å sideways from a site of S, with 1 S at 2.30 Å and 5 Sn at 2.74, 2.76, 2.90 and 2.96 (×2) Å. Around a taken site of S, Sn–Sn has closed from 4.16 to 3.51 Å. Of the host's atoms, these have drawn apart: S–Sn from 2.66 to 3.26 Å. The sheet bends by 0.3 Å across the cell."}, {"higher_by_eV": {"HSE06": 0.22}, "net_spin_μB": 0, "structure": "One Si lies 0.16 Å inwards from a site of S, with 3 Sn at 2.68 and 2.71 (×2) Å. The sheet bends by 0.3 Å across the cell."}]}, {"charge": -1, "method": "HSE06", "net_spin_μB": 1, "structure": "One Si lies 0.19 Å sideways from a site of S, with 5 Sn at 2.64, 2.71 (×2) and 2.99 (×2) Å. The sheet bends by 0.2 Å across the cell.", "largest_moments_μB": ["Si 0.34", "Sn 0.22", "Sn 0.10", "Sn 0.10"], "Bader_charges_e": ["Si -0.63"], "one_electron_levels_in_the_gap_eV": {"HSE06": ["0.30 (×2): up, filled, 50% on Sn, 30% on S, 22% on Si", "0.63: up, filled, 44% on Sn, 30% on S, 26% on Si", "0.38: down, filled, 51% on Sn, 25% on S, 24% on Si", "0.43: down, filled, 49% on Sn, 31% on S, 19% on Si", "1.53: down, empty, 49% on Sn, 29% on Si, 22% on S"], "r²SCAN+rVV10 with spin–orbit coupling": ["0.24 (×2): filled", "0.31 (×2): filled", "0.50: filled", "1.10: empty"]}, "charge_correction_eV": 0.51, "nearest_atoms": ["Si 0.00 0.00 1.11", "Sn -2.03 1.70 1.68", "Sn 2.03 1.69 1.68", "Sn 0.00 -0.42 -1.50", "Sn 1.85 -2.34 1.29", "Sn -1.85 -2.34 1.29", "S 1.99 2.34 -0.83", "S -1.99 2.34 -0.83", "S 2.03 -2.09 -1.24", "S -2.04 -2.09 -1.24"], "next_states_found": [{"higher_by_eV": {"HSE06": 0.59}, "net_spin_μB": 1, "structure": "One S lies 0.58 Å inwards and 0.87 Å sideways from a site of S, with 1 Si at 2.35 Å and 2 Sn at 2.56 and 2.66 Å. From it, that site's other neighbours are 1 Sn at 3.52 Å. One Si lies 0.24 Å inwards and 0.11 Å sideways from a site of S, with 1 S at 2.35 Å and 3 Sn at 2.67 (×2) and 2.72 Å. Those two sites are 3.66 Å apart. The sheet bends by 0.2 Å across the cell."}]}, {"charge": -2, "method": "HSE06", "net_spin_μB": 0, "structure": "One Si lies 0.20 Å inwards and 0.29 Å sideways from a site of S, with 5 Sn at 2.62, 2.71 (×2) and 2.86 (×2) Å. Of the host's atoms, these have drawn apart: S–Sn from 2.66 to 3.25 Å (×2). The sheet bends by 0.2 Å across the cell.", "Bader_charges_e": ["Si -0.72"], "one_electron_levels_in_the_gap_eV": {"HSE06": ["0.37: filled, 51% on Sn, 25% on S, 24% on Si", "0.45: filled, 48% on Sn, 31% on S, 20% on Si", "0.74: filled, 57% on Sn, 23% on Si, 21% on S"], "r²SCAN+rVV10 with spin–orbit coupling": ["0.26 (×2): filled", "0.35 (×2): filled", "0.61 (×2): filled"]}, "charge_correction_eV": 2.1, "nearest_atoms": ["Si 0.00 0.00 0.98", "Sn -1.96 1.73 1.69", "Sn 1.95 1.73 1.69", "Sn 0.00 -0.37 -1.62", "Sn 1.76 -2.16 1.58", "Sn -1.77 -2.16 1.58", "S 1.99 2.42 -0.82", "S -1.99 2.42 -0.81", "S 2.06 -2.05 -0.98", "S -2.06 -2.05 -0.98"]}], "lowest_neutral_shapes_of_the_search": [{"method": "r²SCAN+rVV10, roughly, in the small cell", "above_the_lowest_eV": 0.0, "net_spin_μB": 0, "structure": "One Si lies 0.24 Å inwards and 0.57 Å sideways from a site of S, with 1 S at 2.31 Å and 4 Sn at 2.72, 2.74, 2.86 and 2.98 Å. From it, that site's other neighbours are 1 Sn at 3.00 Å. Around a taken site of S, Sn–Sn has closed from 4.17 to 3.58 Å. Of the host's atoms, these have drawn apart: S–Sn from 2.67 to 3.35 Å. The sheet bends by 0.2 Å across the cell."}, {"method": "r²SCAN+rVV10, roughly, in the small cell", "above_the_lowest_eV": 0.04, "net_spin_μB": 0, "structure": "One Si lies 0.28 Å inwards and 0.30 Å sideways from a site of S, with 1 S at 2.35 Å and 3 Sn at 2.64, 2.68 and 2.72 Å. Of the host's atoms, these have drawn apart: S–Sn from 2.67 to 3.57 Å. The sheet bends by 0.2 Å across the cell."}, {"method": "r²SCAN+rVV10, roughly, in the small cell", "above_the_lowest_eV": 0.06, "net_spin_μB": 0, "structure": "One Si lies 0.12 Å inwards and 0.07 Å sideways from a site of S, with 4 Sn at 2.68, 2.73 (×2) and 2.87 Å. The sheet bends by 0.3 Å across the cell."}, {"method": "r²SCAN+rVV10, roughly, in the small cell", "above_the_lowest_eV": 0.29, "net_spin_μB": 2, "structure": "One Si lies 0.17 Å outwards and 0.18 Å sideways from a site of S, with 3 Sn at 2.71 (×2) and 2.72 Å."}], "run_times": ["r²SCAN+rVV10 single point in our DFT code (48 atoms): 20 s on 4 vCPUs (AMD EPYC).", "r²SCAN+rVV10 rough relaxations of the search, up to eight in turn, in our DFT code, 21 runs (48 atoms): 42 to 1,079 s each on 4 vCPUs (AMD EPYC 9755).", "relaxations with a learned potential, and not DFT (48 atoms): 6 s on one shared H100.", "r²SCAN+rVV10 single point in our DFT code, 7 runs (100 atoms): 27 to 145 s each on 16 vCPUs (AMD EPYC, AMD EPYC 9755, Intel Xeon 6975P-C).", "r²SCAN+rVV10 relaxation in our DFT code, 13 runs (100 atoms): 102 to 463 s each on 16 vCPUs (AMD EPYC 9755, Intel Xeon 6975P-C).", "HSE06 single point in our DFT code (100 atoms): 14 s on one H100.", "HSE06 relaxation in our DFT code, 20 runs (100 atoms): 13 to 32 s each on one H100.", "HSE06 search for a lower electronic state in our DFT code, 8 runs (100 atoms): 27 to 77 s each on one H100.", "r²SCAN+rVV10 search for a lower electronic state in our DFT code, 8 runs (100 atoms): 178 to 332 s each on 16 vCPUs (AMD EPYC 9755).", "screened hybrid single point in our DFT code (100 atoms): 29 s on one H100.", "screened hybrid single point with a search for a lower electronic state in our DFT code, 5 runs (100 atoms): 37 to 97 s each on one H100.", "rev-vdW-DF2 single point in our DFT code (100 atoms): 29 s on 16 vCPUs (AMD EPYC).", "rev-vdW-DF2 relaxation with a search for a lower electronic state in our DFT code, 5 runs (100 atoms): 108 to 452 s each on 16 vCPUs (AMD EPYC 9755).", "r²SCAN+rVV10 spin–orbit single point in our DFT code (100 atoms): 15 s on one H200.", "r²SCAN+rVV10 spin–orbit single point with a search for a lower electronic state in our DFT code, 5 runs (100 atoms): 11 to 26 s each on one H100."]}